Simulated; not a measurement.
{"formula": "InAl3Sb4", "space_group": "P-43m", "property": "band gap", "method": {"name": "HSE06, without phonons or spin–orbit coupling, but for the values that name the coupling", "program": "dft", "known_error": "In our tests on 150 semiconductors to which it gave 1 to 4 eV, HSE06 missed the measured gap by 0.3 eV on average, and was up to about 1 eV too narrow in ionic ones."}, "notes": ["The change that spin–orbit coupling makes to the gap is from HSE06 made self-consistent with it.", "In our tests on 16 gaps under 4 eV, HSE06 with the coupling was 0.2 eV narrower than measured on average, and it can be 1 eV narrower in an ionic crystal."], "values": {"band_gap_eV": 1.51, "gap_type": "direct", "valence_top_at": "Γ", "conduction_bottom_at": "Γ", "least_direct_gap_eV": 1.51, "band_gap_with_spin_orbit_eV": 1.27, "least_direct_gap_with_spin_orbit_eV": 1.27}, "structure": {"cell": {"a": 6.245}, "sites": [["In", "1a", 0, 0, 0], ["Al", "3c", 0, 0.5, 0.5], ["Sb", "4e", 0.2582, 0.2582, 0.2582]], "relaxed_in": "r²SCAN+rVV10", "starting_structure": "an ordered model of a disordered alloy, made by putting other elements into a structure from the Materials Project or the Crystallography Open Database and relaxing it with the learned potential PET-OMat"}, "ground_state": {"method": "r²SCAN+rVV10", "program": "dft", "energy_above_hull_meV_per_atom": 6, "band_gap_eV": 1.18, "band_gap_with_spin_orbit_eV": 0.97, "magnetic_order": "none"}, "run_times": {"this_property": ["HSE06 single point, 2 runs (8 atoms): 8 s (3×3×3 k-mesh) and 11 s (54 k-points) on 16 vCPUs (AMD EPYC).", "HSE06+SOC single point (8 atoms, 3×3×3 k-mesh): 26 s on 16 vCPUs (AMD EPYC).", "Together these used 12 vCPU-minutes."]}}